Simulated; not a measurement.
{"formula": "MnAu6Ge", "space_group": "I4/mmm", "property": "magnetic ground state among collinear orders", "method": {"name": "r²SCAN", "program": "dft", "known_error": "On metals of V to Ni other than oxides and halides in our tests, it told rightly whether a magnet has a net moment or is an antiferromagnet in 82 of 96, made strong magnets' net moments 14% too large on average, and gave moments to 13 of 22 that have no magnetic order. Its competing phases and elements may have used any of our builds. Put on one zero, their energies agreed within 0.13 meV per atom in nine of ten, but about one magnetic run in fifty ended in another state."}, "notes": ["The moments are spins alone, and a site's is that within a sphere whose radius is about 0.4 of its atom's shortest bond.", "The values with spin–orbit coupling rest on a further run, with no atom moved and the spins started along c. All the others leave it out.", "Moments that are too large can reverse the polarisation's sign, as they do in iron.", "In our tests r²SCAN made most magnetic metals' net moments too large, a few by over half. A weak moment can be several times too large, and even a large one may not be real."], "caution": "Some of these results are doubtful; see the notes after them.", "structure": {"cell": {"a": 4.92, "c": 11.586}, "sites": [["Mn", "2a", 0, 0, 0], ["Au", "4e", 0, 0, 0.2446], ["Au", "8g", 0, 0.5, 0.1218], ["Ge", "2b", 0, 0, 0.5]], "relaxed_in": "r²SCAN", "starting_structure": "a calculated one from the Alexandria database"}, "values": {"magnetic_order": "ferromagnetic", "kind_of_order_is_decided_in_this_method": true, "net_moment_μB_per_formula_unit": 4.36, "magnetisation_T": 0.36, "site_moments_μB": {"Mn": 4.28}, "spin_polarisation_at_fermi_level_percent": -13, "with_spin_orbit": {"sizes_of_spin_moments_μB": {"Mn": 4.24}, "net_spin_moment_μB_per_formula_unit": 4.18}, "without_it_on_the_same_k_points": {"sizes_of_spin_moments_μB": {"Mn": 4.25}, "net_spin_moment_μB_per_formula_unit": 4.16}, "list_of_orders": [{"order": "parallel spins", "energy_meV_per_magnetic_atom": 0}, {"order": "spins opposed in none of the Mn–Mn pairs at 4.89 Å and half at 6.79 Å", "energy_meV_per_magnetic_atom": 4.2}, {"order": "spins opposed in none of the Mn–Mn pairs at 4.89 Å and all at 6.79 Å", "energy_meV_per_magnetic_atom": 26}, {"order": "spins opposed in half of the Mn–Mn pairs at 4.89 Å and half at 6.79 Å", "energy_meV_per_magnetic_atom": 32}, {"order": "spins opposed in all of the Mn–Mn pairs at 4.89 Å and half at 6.79 Å", "energy_meV_per_magnetic_atom": 60}]}, "ground_state": {"method": "r²SCAN", "program": "dft", "energy_above_hull_meV_per_atom": 87}, "notes_on_the_results": {"notes": ["By their coarse meshes of k-points, the list's energies can be several meV off.", "The polarisation is averaged over about 0.1 eV, and is negative since it favours the minority spin.", "This is the lowest state found from five collinear starts. The list's distances and energies, per Mn, are from rougher runs with fewer k-points, on the structure relaxed from parallel spins. With the two compared states relaxed and with the full k-points, the best other state lies 7.2 meV per Mn higher. The best other state turns over less often than the simplest orders do, as with two layers up and two down, or unevenly, as with one spin in four. Against parallel spins, the lowest of the simplest lies at +32 meV per Mn with the full k-points."]}}